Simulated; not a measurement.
{"step": "AlH(CH3)2* → Al(CH3)2* + H*", "covered_by": "I*, 9 in the cell, or 6.4 a nm²", "face": "Al₃Ti(110)", "about": "Part of a network of reactions for the thermal atomic layer deposition of Al3Ti on itself. The slab was cut from the crystal at rev-vdW-DF2's lattice (a = 3.833, c = 8.610 Å), and is 8.1 Å thick, with its lowest 57% of atoms held and Al outermost. In rev-vdW-DF2 it had the lowest surface energy of 23 endings of 9 low-index faces that aren't polar, each in its smallest cell, at chemical potentials midway between those of the film's equilibria with its two neighbouring solids. In rev-vdW-DF2's tests of this slab with Cl, CO and an adatom, a finer k-mesh than the energies' moved an energy of adsorption by up to 0.03 eV (1.9%), a wider cell (where the site was the same) by 0.007 eV (0.5%), and more held layers by 0.07 eV (4.5%), where the percentages are of those energies' mean size.", "method": "Plane-wave PAW DFT in our DFT code. rev-vdW-DF2 made the structures and vibrations, from starts that learned potentials proposed, and r²SCAN+rVV10, optB88-vdW and RPBE are single points on those structures. optB88-vdW is close kin to rev-vdW-DF2, so their agreement shows little. RPBE has no dispersion, so it binds large fragments too weakly, to the slab and to each other. A star marks what is adsorbed. Energies are electronic, with no zero-point energy unless they say so. PET-MAD ran with D3 dispersion. The slab is Al66Ti18, with its lowest 48 atoms held, in a cell of 1.40 nm² by 27.5 Å, with a dipole correction. Its k-mesh is 2×2 shifted for structures and 3×3 shifted for energies, which are extrapolated from a Gaussian smearing of 0.2 eV. Each energy had a search for lower electronic states. rev-vdW-DF2's also tested for a magnet, and the other methods have spin only where it found one. In a bond or a structure the slab's atoms are marked (s) and the layer's (l), and z is from the slab's highest atom under the layer alone. Atoms count as bonded within 1.22 times the sum of their covalent radii plus 0.1 Å, and hollows of different stacking aren't told apart. Wavenumbers are with the slab held still, so by the reduced mass the stretch of a bond to one of its atoms is too low, by up to about half where that atom is much the lighter. The layer is held still too, so the stretch of a heavy atom's bond to one of its light atoms can be several times too low. The layer's copies are spectators, and whatever the equation names is added to them. Every structure has that same count, which stay whole on the slab but are arranged anew, and its energy is taken against the layer alone, as its own search arranged it, which needn't be the lowest way. What is added can squeeze the spectators into the rest of a small cell, which can cost more than on a wide face at this coverage. Only a metal atom that is added, bare or in a complex, may bond to spectators, and not if one of its ligands is their like. Any other bond to one counts as another species, and so as another step. Whether such a layer would form, or last at a process's temperature, isn't tested here. Each reactant and product is at its lowest found, in a cell of its own with the whole layer. But AlH(CH3)2* was sought by landing the free molecule, so a lower form may lie behind a barrier. A path may pass through such a form, and the values still count from the given one.", "the_layer_alone_in_rev-vdW-DF2": {"copies_by_their_bonds": {"I to 1 Al": 3, "I to 1 Al and 1 Ti": 2, "I to 2 Al and 1 Ti": 2, "I to 2 Al": 2}}, "search": "The learned potential PET-MAD began 18 scans and 40 guesses with the bonds half made, tried tops in 64 further arrangements of the spectators, and refined the lowest. Another search began from a low pose of AlH(CH3)2* that DFT had relaxed, and DFT also tried pulling that apart. DFT tried only the lowest few paths, and a lower one may exist. Moves between sites, of the spectators too, are taken to be faster than the step.", "known_errors": ["Against 15 barriers of small molecules on Ru, Rh, Ir and NiAl, derived from measurements (three are those of functionals that match molecular beams, one of them RPBE), the mean absolute error was 0.41 eV (46% of the mean size) in rev-vdW-DF2, 0.50 (55%) in r²SCAN+rVV10, 0.35 (39%) in optB88-vdW and 0.16 (18%) in RPBE. On average rev-vdW-DF2 put the 7 from the gas 0.56 eV (77%) too low, the 5 splittings on the surface 0.29 eV (31%) too low and the 3 recombinations 0.28 eV (22%) too high. In rev-vdW-DF2, 29 differences between them of over 0.2 eV (0.87 on average) were 58% off, and 86% had the right sign. So rev-vdW-DF2 missed our pass mark (0.2 eV and 25%, with differences under 50% off and 85% right in sign). RPBE met it. Trends between faces are barely tested. No measured case had a halogen, a precursor or a large ligand, or was on Mo or a silicide.", "In all 26 whole reactions that were checked against tabulated enthalpies (of metal halides, carbonyls and RuO₄), all four methods put the way from the gaseous precursor to the film too far uphill, by a mean 1.6 to 1.9 eV a molecule (47% to 57% of the mean size). Their spread doesn't show this error, and how it's shared among the steps is unknown.", "That check is of clean faces. Among spectators only two values were checked, water's binding among O on Ru and CO's barrier to burning among O on Rh (with 0.44 of a layer, against the measured 0.5), and the mean absolute error was 0.18 eV (20% of the mean size) in rev-vdW-DF2, 0.33 (37%) in r²SCAN+rVV10, 0.18 (21%) in optB88-vdW and 0.27 (30%) in RPBE. These are too few for a pass.", "A lower arrangement may exist. A fragment that is no step's reactant has seldom had such a start.", "Of 161 random states and tops on covered faces, a search twice as long from another seed found one lower by over 0.1 eV for 29 (18%), by 1.12 eV at most, and only a higher one for 25. It found one for 1 of the 2 that had none.", "In 14 random cases with no spin in the narrower cells, VASP's r²SCAN+rVV10 gave the saddles' heights over their two ends within 0.008 eV of this program's on average (1.0% of their mean size), and 0.04 eV at worst."], "outcome": "The top is a saddle that was converged on DFT's forces, with a negative curvature along its mode. DFT relaxations from its two sides gave the structures before and after it. Those could stop at 0.05 eV/Å, so either may be a shelf and no true minimum.", "top_above_the_reactants_eV": {"covered": {"r²SCAN+rVV10": 0.23, "optB88-vdW": 0.44, "RPBE": 0.51}, "clean": {"rev-vdW-DF2": 0.39, "optB88-vdW": 0.39, "RPBE": 0.39}}, "top_above_the_free_molecule_eV": {"covered": {"r²SCAN+rVV10": -0.83, "optB88-vdW": -0.61, "RPBE": 0.55, "signs": "differ, but only by RPBE's"}, "clean": {"r²SCAN+rVV10": -1.23, "optB88-vdW": -1.05, "RPBE": -0.42}}, "top_above_the_products_eV": {"covered": {"r²SCAN+rVV10": 1.07, "optB88-vdW": 1.22, "RPBE": 1.77}}, "reaction_energy_eV": {"covered": {"rev-vdW-DF2": -0.76, "r²SCAN+rVV10": -0.84, "optB88-vdW": -0.79, "RPBE": -1.26, "range": "0.50 eV, 55% of their mean size (0.08 eV without RPBE)", "signs": "agree"}}, "rise_of_the_top_from_the_clean_face_eV": {"r²SCAN+rVV10": 0.4, "optB88-vdW": 0.44, "RPBE": 0.98, "signs": "agree"}, "rates": {"about": "By transition-state theory, at kT/h over the highest in free energy of the top and the two sides, with no tunnelling, diffusion or count of equivalent paths. Where two fragments meet, a constant is per site, and is to be multiplied by both coverages. The adsorbate's atoms vibrate harmonically on a rigid slab, with imaginary modes and those under 50 cm⁻¹ raised to that, which understates the entropy of what is loosely bound. They leave out the layer's own vibrations and the entropy of its arrangements.", "°C": [200, 300, 400], "forward": {"rev-vdW-DF2_zero_point_change_to_the_top_eV": -0.06, "rev-vdW-DF2_prefactor_over_the_top_at_300_°C_per_s": "1.2e+12", "log10_rate_constant_per_s": {"rev-vdW-DF2": [9.0, 9.6, 10.0], "r²SCAN+rVV10": [10.3, 10.6, 10.8], "optB88-vdW": [8.0, 8.8, 9.3], "RPBE": [7.3, 8.1, 8.7], "range": [3.0, 2.5, 2.1], "range_without_RPBE": [2.3, 1.8, 1.5]}}, "backward": {"rev-vdW-DF2_zero_point_change_to_the_top_eV": -0.05, "rev-vdW-DF2_prefactor_over_the_top_at_300_°C_per_s": "4.4e+11", "log10_rate_constant_per_s": {"rev-vdW-DF2": [0.4, 2.4, 3.8], "r²SCAN+rVV10": [0.8, 2.7, 4.1], "optB88-vdW": [-0.9, 1.3, 2.9], "RPBE": [-6.7, -3.5, -1.2], "range": [7.5, 6.2, 5.3], "range_without_RPBE": [1.7, 1.4, 1.2]}}, "from_the_gas": {"about": "Of an ideal gas that is trapped at every collision, and then either leaves or takes this step, on 15 sites a nm². It assumes a free way to where the path begins, which may be a ready hole in the layer, so the real chance may be orders of magnitude lower.", "collisions_per_site_and_s_at_10_Pa": [11000.0, 9600.0, 8900.0], "log10_chance_per_collision_if_the_way_in_is_free": {"rev-vdW-DF2": [-0.1, -0.6, -1.2], "r²SCAN+rVV10": [0.0, 0.0, -0.2], "optB88-vdW": [-0.1, -0.7, -1.3], "RPBE": [-12.0, -10.9, -10.0], "range_without_RPBE": [0.1, 0.7]}}}, "in_rev-vdW-DF2": {"apart": {"AlH(CH3)2*": "H to 1 Al; Al to a spectator's I", "Al(CH3)2*": "it lies clear of the slab; Al to a spectator's I (×2)", "H*": "H to 2 Al and 1 Ti"}, "along_the_path": {"before": {"eV_against_the_top_on_the_structures_mesh": -0.04, "parting_Al1–H10_Å": 1.87, "bonded": "H to 1 Ti; Al to a spectator's I (×2)"}, "top": {"eV_against_the_top_on_the_structures_mesh": 0.0, "parting_Al1–H10_Å": 2.27, "bonded": "H to 1 Al and 1 Ti; Al to a spectator's I (×2)"}, "after": {"eV_against_the_top_on_the_structures_mesh": -0.6, "parting_Al1–H10_Å": 3.94, "bonded": "H to 2 Al and 1 Ti; Al to a spectator's I (×2)"}}, "at_the_top": {"bonds_to_the_slab_Å": {"H10–Al(s)": [2.0], "H10–Ti(s)": [2.01]}, "own_bonds_Å": {"Al1–C2": 1.96, "Al1–C6": 1.97}, "bader_charge_e": 0.01, "bader_charges_e": {"Al1": 2.11, "C2": -0.72, "C6": -0.71}, "work_function_eV": {"the_layer_alone": 5.03, "with_it": 4.79}, "wavenumbers_cm-1": "66i 78 118 149 152 177 184 211 218 479 532 573 582 662 683 685 694 828 1167 1174 1384 1391 1393 1403 2918 2928 2993 3001 3018 3023", "to_the_nearest_spectators_Å": ["Al1–I(l) 2.86", "Al1–I(l) 2.89", "H4–I(l) 3.13"], "structure_Å": "Al1 0.00 0.00 2.82; C2 1.83 0.53 3.30; H3 2.19 -0.19 4.04; H4 1.85 1.54 3.75; H5 2.54 0.51 2.46; C6 -1.49 -0.50 4.01; H7 -2.48 -0.35 3.57; H8 -1.41 -1.53 4.40; H9 -1.42 0.20 4.87; H10 -0.32 -0.16 0.57; Ti(s) 0.01 0.30 -1.36; Al(s) -1.20 -1.75 -0.27; I(l) -1.15 2.60 2.56; I(l) 0.86 -2.72 2.36; I(l) 2.62 3.71 1.64"}}, "notes": ["AlH(CH3)2* is bound differently on the clean face (Al to 2 Al and 1 Ti; C to 1 Al; H to 1 Al), so the two faces' values are of unlike states.", "The two faces' tops are bound in unlike ways, so their difference includes a change of path."], "doubts": ["The barrier to getting through the layer from the gas has no estimate here, and may be what limits this step.", "Some of these results are doubtful; see the notes after them."], "notes_on_the_results": {"doubts": ["AlH(CH3)2*, with the layer, moves an atom of the slab by about 1.67 Å, so it doesn't simply lie on the face as that was cut.", "In rev-vdW-DF2 2 of 6 starts of AlH(CH3)2* didn't stay as they were. The lowest of those moved an atom of the surface by 1.8 Å, 0.05 eV below the given state, which may be short-lived.", "In rev-vdW-DF2 2 of 6 starts of AlH(CH3)2* on the clean face didn't stay as they were. The lowest of those became AlH(CH3)* + CH3*, 0.03 eV below the given state, which may be short-lived.", "In rev-vdW-DF2 2 of 5 starts of Al(CH3)2* didn't stay as they were. The lowest of those moved an atom of the surface by 1.9 Å, 0.57 eV above the given state."]}, "run_times": ["a search for a fragment's layers with the learned potential PET-MAD (102 atoms): 2,331 s on 16 vCPUs (AMD EPYC).", "anneals by molecular dynamics, and relaxations with a learned potential, and not DFT (93 atoms): 126 s on one shared H100.", "relaxations with a learned potential, and not DFT (93 atoms): 3 s on one shared H100.", "rev-vdW-DF2 relaxation of a slab in our DFT code, 5 runs (93 atoms): 80 to 202 s each on 16 vCPUs (AMD EPYC).", "rev-vdW-DF2 single point on a slab in our DFT code, with a search for lower electronic states, 4 runs (93 to 103 atoms): 29 to 700 s each on 16 vCPUs (AMD EPYC, Intel Xeon).", "a search for a fragment's poses with the learned potential PET-MAD (94 atoms): 1,845 s on 16 vCPUs (Intel Xeon).", "a search for a step's saddles with the learned potential PET-MAD, 3 runs (94 to 103 atoms): 968 to 1,337 s each on 16 vCPUs (AMD EPYC, Intel Xeon).", "a search for a fragment's poses among spectators with the learned potential PET-MAD (103 atoms): 864 s on 16 vCPUs (AMD EPYC).", "rev-vdW-DF2 search for a saddle and its ends in our DFT code, with the learned potential PET-MAD choosing the steps, 3 runs (103 atoms): 922 to 4,480 s each on 16 vCPUs (Intel Xeon).", "r²SCAN+rVV10 single point on a slab in our DFT code, with a search for lower electronic states, 2 runs (93 to 103 atoms): 123 to 222 s each on 16 vCPUs (AMD EPYC).", "optB88-vdW single point on a slab in our DFT code, with a search for lower electronic states, 2 runs (93 to 103 atoms): 45 to 70 s each on 16 vCPUs (AMD EPYC).", "RPBE single point on a slab in our DFT code, with a search for lower electronic states, 2 runs (93 to 103 atoms): 40 to 44 s each on 16 vCPUs (AMD EPYC).", "rev-vdW-DF2 force constants of an adsorbate by finite differences in our DFT code, 2 runs (103 atoms): 706 to 987 s each on 16 vCPUs (Intel Xeon)."]}